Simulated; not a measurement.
{"formula": "HfTiAuIn", "space_group": "P4mm", "property": "orbital make-up of the electronic states", "method": {"name": "r²SCAN, with Löwdin's projections of the states", "program": "our DFT code", "known_error": "In our tests on 61 crystals, our DFT code and VASP agreed within 0.05 eV on a centre and 1 point on a share nine times in ten, but another choice of orbitals often changes a share by 10 to 60% of itself, and typically moves a centre by 0.1 eV, or by 0.3 for an early metal's d and 0.7 for a metal's p."}, "notes": ["Our DFT code projects the states on free atoms' orbitals, made orthogonal by Löwdin's method, and our own script averages over energy, so counts and shares are approximate.", "A shell's centre is the mean energy of the middle 80% of its filled states, over all its element's atoms, and its marks are the means around their 10% and 90% points. Its count includes its share of the bonds, so a formally empty shell has one too.", "Energies are from the Fermi level, and states are counted down to −12 eV, or −17 for Hf 5d, Ti 3d, In 5s and In 5p. A shell may have gaps between its marks, so its centre is a mean and needn't be a level. Weight in a distant band can pull a mark far out, and the centre too.", "Densities of states are of both spins, and are converged to about 5%, except beside narrow peaks and in dips. Those at the Fermi level are averaged over about 0.1 eV, so beside a steep edge they take in its tail.", "The rest of the states lies in shells that aren't named, such as most elements' outer s, or in no orbital, as between the atoms. Most metals' empty p shells aren't projected on, so their neighbours' counts and shares take in part of that weight.", "These states are calculated without spin–orbit coupling, which would split Au 5d, Hf 5d and In 5p.", "The remaining notes are on the crystal's structure and ground state.", "r²SCAN can give a metal moments that are too large, or that the real one lacks, and can choose the wrong order."], "caution": "The crystal's structure or ground state is in some doubt; see the notes after the results.", "values": {"filled_shells": {"Hf 5d": {"electrons_per_atom": 3.2, "centre_eV": -2.04, "lower_mark_eV": -5.9, "upper_mark_eV": -0.2}, "Ti 3d": {"electrons_per_atom": 2.9, "centre_eV": -1.57, "lower_mark_eV": -5.0, "upper_mark_eV": -0.3}, "Au 5d": {"electrons_per_atom": 9.5, "centre_eV": -5.26, "lower_mark_eV": -6.3, "upper_mark_eV": -3.6}, "In 5s": {"electrons_per_atom": 1.1, "centre_eV": -6.3, "lower_mark_eV": -9.0, "upper_mark_eV": -2.7}, "In 5p": {"electrons_per_atom": 2.4, "centre_eV": -3.16, "lower_mark_eV": -7.2, "upper_mark_eV": -0.9}}, "states_at_the_fermi_level_per_eV_per_atom": 0.71, "mean_states_per_eV_per_atom_in_ranges_from_the_fermi_level": {"−1.5 to 0 eV": 0.76, "−0.3 to 0 eV": 0.77, "0 to 0.3 eV": 0.67, "0 to 1.5 eV": 0.82}, "shares_at_the_fermi_level_percent": {"Hf 5d": 41, "Ti 3d": 38, "In 5p": 6, "Au 5d": 5, "In 5s": 1, "the rest": 9}, "states_at_the_fermi_level_per_eV_per_atom_of_its_element": {"Hf 5d": 1.17, "Ti 3d": 1.09, "Au 5d": 0.13, "In 5s": 0.016, "In 5p": 0.17}}, "structure": {"cell": {"a": 3.037, "c": 8.303}, "sites": [["Hf", "1a", 0, 0, 0], ["Ti", "1a", 0, 0, 0.4687], ["Au", "1b", 0.5, 0.5, 0.2442], ["In", "1b", 0.5, 0.5, 0.7258]], "relaxed_in": "r²SCAN", "starting_structure": "a calculated one from the Alexandria database"}, "ground_state": {"method": "r²SCAN", "program": "our DFT code", "energy_above_hull_meV_per_atom": 84, "magnetic_order": "ferromagnetic", "kind_of_order_is_decided_in_this_method": false}, "notes_on_the_results": {"notes": ["Within 1.5 eV of the Fermi level the density of states, per eV and atom and averaged over about 0.1 eV, is highest (1.08) at +1.25 eV. Within 1.5 eV of the Fermi level it is lowest (0.51) at the lower end of that range.", "The remaining notes are on the crystal's structure and ground state.", "The magnetic order is undecided, since the lowest states are too close to rank with confidence."]}, "run_times": {"this_property": ["Our DFT code, r²SCAN single point with density of states, 2 runs (4 atoms, 3,872-point k-mesh for the density of states, spin-polarised): 58 s (720 k-points) and 66 s (2,268 k-points) on 16 vCPUs (Intel Xeon)."]}}